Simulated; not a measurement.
{"guest": "H", "face": "W(110)", "about": "H in place of W, from the face inwards. That bears on whether it gathers at the face of a growing film of W, or is buried in it.", "method": "Plane-wave PAW DFT in VASP 6.6.1, with its usual datasets at 450 eV. rev-vdW-DF2 made the structures, from the proposals of the learned potential PET-MAD. RPBE, BEEF-vdW and r²SCAN+rVV10 are single points on those, with all lengths scaled to each one's own lattice. The face is an ideal one, in a small cell with no other defect, and energies are electronic unless they say otherwise. The slab is W48, 11.1 Å thick with its lowest 16 atoms held, in a cell of 0.57 nm² by 24.7 Å. Its k-mesh is 3×3 for structures and 5×5 for energies, which are extrapolated from a Gaussian smearing of 0.2 eV, and have a dipole correction. The slab's runs have no spin, and each state was tested for a magnet from one start in rev-vdW-DF2. Against rev-vdW-DF2's, lengths are +0.8% in RPBE, +0.5% in BEEF-vdW, -0.1% in r²SCAN+rVV10. The guest is counted from ½ H2, in the gas, and the atom that it replaces from solid W.", "search": "One W atom was replaced in each of 3 of its planes. At each site, PET-MAD relaxed 32 starts up to 1.5 Å off the site, and DFT the lowest one or two that stayed within 2.4 Å of it and left the other atoms on theirs. Any structure in which whole planes of the film had slid was set aside, even if lower, since these values are for the unfaulted film. The guest may be lower between the atoms, on top of the face, or where a neighbour has filled the site, none of which is sought here, and nor is any barrier.", "known_errors": ["Our check against measurements, mostly quoted ones, had only lone atoms in pure metals, with no halogen and only two on a lattice site. It added the interstitials' zero-point energies. For the deepest H's energy against the enthalpy of solution in the bulk, in 14 cases (H), rev-vdW-DF2 was off by a mean 0.11 eV (24% of their mean size), and by 21% in the changes between them, which met our mark. The first figure is 42% in RPBE, 52% in BEEF-vdW and 23% in r²SCAN+rVV10. For the face's state against the deepest, beside the enthalpy of segregation, in 15 cases (C, S, Si and H), rev-vdW-DF2 was off by a mean 0.29 eV (23% of their mean size), and by 56% in the changes between them, which missed our mark. The first figure is 25% in RPBE, 25% in BEEF-vdW and 30% in r²SCAN+rVV10. Those on a lattice site were off by 0.70 eV (50%) and 0.75 eV (79%), against measurements that we had marked beforehand as weak.", "In random samples, the differences between a case's states and tops moved by a mean 0.01 eV (1% of their mean size) and at most 0.10 eV, in 174 cases, with two more k-points each way in rev-vdW-DF2. Lone atoms' formation energies then moved by a mean 0.01 eV (1% of their mean size) and at most 0.14 eV, in 171 cases. The Bader charges' grid wasn't tested.", "Our DFT code, a second code with its own datasets, differed on the energies between states and tops by a mean 0.02 eV (1% of their mean size) and at most 0.14 eV, in 122 cases, and in r²SCAN+rVV10 by a mean 0.02 eV (1% of their mean size) and at most 0.15 eV, in 122 cases. It didn't repeat the formation energies.", "On lattice sites, a larger slab moved those differences in rev-vdW-DF2 by a mean 0.11 eV (13% of their mean size) and at most 0.53 eV, in 18 cases, and the formation energies by a mean 0.09 eV (5% of their mean size) and at most 0.59 eV, in 20 cases.", "Between the atoms, a larger slab moved those differences in rev-vdW-DF2 by a mean 0.08 eV (4% of their mean size) and at most 0.37 eV, in 9 cases, and the formation energies by a mean 0.05 eV (4% of their mean size) and at most 0.20 eV, in 9 cases.", "With three times the starts, on the same potential, 1 of 119 states and 1 of 15 tops were new or over 0.05 eV lower."], "sites": [{"site_under_the_outermost_atoms_Å": 0.0, "the_guest_lies": "at the side of the vacancy, whose own cost these energies include", "formation_energy_eV": {"rev-vdW-DF2": 1.03, "RPBE": 1.13, "BEEF-vdW": 1.15, "r²SCAN+rVV10": 1.17, "range": "0.14 eV, 12% of their mean size", "signs": "agree"}, "energy_over_that_at_4.4_Å_eV": {"rev-vdW-DF2": -1.98, "RPBE": -1.9, "BEEF-vdW": -2.14, "r²SCAN+rVV10": -2.11, "range": "0.24 eV, 12% of their mean size", "signs": "agree"}, "in_rev-vdW-DF2": {"move_off_the_site_Å": 1.7, "height_over_the_clean_face's_outermost_atoms_Å": 0.87, "nearest_neighbours_Å": {"W": [1.91, 1.91]}, "bader_charge_e": -0.43, "largest_move_of_a_film_atom_Å": 0.09, "it_and_its_neighbours_Å": "H 0.00 0.00 0.87; W 0.78 -1.51 0.00; W -1.69 0.23 0.00"}}, {"site_under_the_outermost_atoms_Å": 2.2, "the_guest_lies": "at the side of the vacancy, whose own cost these energies include", "formation_energy_eV": {"rev-vdW-DF2": 2.89, "RPBE": 2.9, "BEEF-vdW": 3.15, "r²SCAN+rVV10": 3.13, "range": "0.26 eV, 9% of their mean size", "signs": "agree"}, "energy_over_that_at_4.4_Å_eV": {"rev-vdW-DF2": -0.12, "RPBE": -0.12, "BEEF-vdW": -0.14, "r²SCAN+rVV10": -0.15, "range": "0.03 eV, 23% of their mean size", "signs": "agree"}, "in_rev-vdW-DF2": {"move_off_the_site_Å": 1.29, "height_over_the_clean_face's_outermost_atoms_Å": -0.95, "nearest_neighbours_Å": {"W": [1.93, 1.93, 1.99]}, "bader_charge_e": -0.36, "largest_move_of_a_film_atom_Å": 0.11, "it_and_its_neighbours_Å": "H 0.00 0.00 -0.95; W 1.09 -1.31 -0.05; W -1.60 0.59 -0.05; W 1.04 1.47 -0.11"}}, {"site_under_the_outermost_atoms_Å": 4.4, "the_guest_lies": "at the side of the vacancy, whose own cost these energies include", "formation_energy_eV": {"rev-vdW-DF2": 3.01, "RPBE": 3.02, "BEEF-vdW": 3.29, "r²SCAN+rVV10": 3.28, "range": "0.28 eV, 9% of their mean size", "signs": "agree"}, "in_rev-vdW-DF2": {"move_off_the_site_Å": 1.32, "height_over_the_clean_face's_outermost_atoms_Å": -4.62, "nearest_neighbours_Å": {"W": [1.91, 2.07, 2.13]}, "bader_charge_e": -0.35, "largest_move_of_a_film_atom_Å": 0.08, "it_and_its_neighbours_Å": "H 0.00 0.00 -4.62; W 1.63 -0.99 -4.45; W 0.31 -0.06 -6.67; W -0.99 -1.87 -4.45"}}], "doubts": ["Some of these results are doubtful; see the notes after them."], "notes_on_the_results": {"doubts": ["The state at 0.0 Å isn't the lowest that was found. A structure with the guest over 2.4 Å from the site lies 0.16 eV lower, in rev-vdW-DF2 on the structures' mesh, and such structures weren't sought for themselves."]}, "run_times": ["rev-vdW-DF2 single points on a crystal at several volumes in VASP (1 atoms): 403 s on 16 vCPUs (AMD EPYC).", "RPBE single points on a crystal at several volumes in VASP (1 atoms): 21 s on 16 vCPUs (AMD EPYC).", "BEEF-vdW single points on a crystal at several volumes in VASP (1 atoms): 228 s on 16 vCPUs (Intel Xeon).", "r²SCAN+rVV10 single points on a crystal at several volumes in VASP (1 atoms): 94 s on 16 vCPUs (AMD EPYC).", "a search with the learned potential PET-MAD, 4 runs (48 atoms): 45 to 54 s each on 16 vCPUs (AMD EPYC).", "rev-vdW-DF2 relaxation of a slab in VASP, with the learned potential PET-MAD choosing the steps, 9 runs (48 atoms): 628 to 1,218 s each on 16 vCPUs (AMD EPYC, Intel Xeon).", "rev-vdW-DF2 single point on a slab in VASP, with Bader's charges by critic2, 10 runs (48 atoms): 587 to 1,658 s each on 16 vCPUs (AMD EPYC).", "RPBE, BEEF-vdW and r²SCAN+rVV10 single points on a slab in VASP, 4 runs (48 atoms): 2,260 to 4,305 s each on 16 vCPUs (AMD EPYC, Intel Xeon).", "rev-vdW-DF2 test for spin in VASP, 4 runs (48 atoms): 1,117 to 1,732 s each on 16 vCPUs (AMD EPYC, Intel Xeon).", "rev-vdW-DF2 relaxation of a molecule, and its single points in four functionals, in VASP (2 atoms): 132 s on 16 vCPUs (AMD EPYC)."]}